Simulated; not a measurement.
{"title": "Diffusion of O through RuAl, as an interstitial", "series": ["Light impurities in RuAl, between the sites", "O in intermetallic compounds, between the sites"], "method": "Plane-wave PAW DFT in VASP 6.6.1, in a neutral periodic cell of the ideal crystal, of fixed size, with no spin–orbit coupling. The supercells have no spin, though PBEsol tested the guest's main structures for a moment. The learned potentials PET-MAD-S 1.6 and PET-OMat-S 1.0 proposed structures and shaped the optimiser's steps, and give none of the values. r²SCAN relaxed them with quicker settings: a coarse 2×2×2 k-mesh, a smearing of 0.2 eV, a cutoff of 400 eV, and softer PAW datasets, some with fewer semicore shells. Those also gave the guest's force constants, by central differences with the host held still. Its final energies are single points at 500 eV, with the recommended or harder datasets, on a 5×5×5 mesh in the coarse mesh's density (Harris's energy), extrapolated from a smearing of 0.1 eV to none. For those each structure was given any symmetry that it had within 0.1 Å, and stretched to those datasets' lattice, which was relaxed at 800 eV. r²SCAN+rVV10, PBEsol and RPBE gave single points at those structures on the coarse mesh, stretched to each one's own lattice (for r²SCAN+rVV10 only to first order, by the pressure), and take r²SCAN's correction for the mesh and its force constants. Each relaxed its own gases and elements.", "search": "Between them the potentials found 7 forms and tried 27 paths. r²SCAN's runs on those that could matter numbered 3 for single points, 1 for relaxations and 1 for searches for saddles. Each new saddle that converged was followed down to its ends. Twenty random cases were searched again, harder and from another seed but with the same potentials. They gave no path that was over 0.02 eV (1%) lower. The guest may push out a host atom that stays near, but the crystal has no other defect. In a real film, grain boundaries are often much faster than the lattice.", "definitions": "A migration barrier is the highest saddle of the lowest path found on which the guest can travel without end in those directions, over its lowest form. Directions are on the conventional cell's three axes. The diffusivity is a lone interstitial's, from harmonic transition-state theory for each hop found, summed over the crystal's network of them. It counts only the guest's own vibrations, and leaves out the host's, tunnelling, recrossing, expansion, melting and changes of phase. The theory fails where a barrier is under a few kT, and an error of 0.1 eV is 0.75 decades at 400 °C. The activation energy and D₀ are those of the tangent to ln D against 1/kT. The permeability is the interstitials' steady flux times a film's thickness, with 1 bar of each named gas on one side and no guest on the other. It assumes a dilute solution, surfaces in equilibrium with the gases, and that no compound of the guest forms, so under a reactive gas it's only a coefficient, to be scaled down to the guest's real activity. A relaxation volume is the defect's swelling of the crystal at a fixed shape: the rise in the cell's pressure times its volume, over the bulk modulus for an even scaling of the perfect crystal. A free crystal's can differ much where the crystal is anisotropic or its atoms shift under pressure, and a small one even in sign. The strain energy is roughly what the even swelling would release, and hasn't been taken off.", "known_errors": "The main method was set against measurements of B, C, N or O in compounds: 1 of its activation energies was off by 8% (0.17 eV too high). That had too few cases for a verdict. Any other quantity here is unchecked. In tests, a still finer mesh moved barriers by up to 0.04 eV (3%) in eight cases, harder datasets at 600 eV by up to 0.01 eV (1%) in six, and a self-consistent density by as much in five. The fine mesh's own correction can be 0.2 eV (about 10%), so the path that the coarse one chose may not be quite the lowest. The cell's size wasn't tested. Relaxation volumes come from the coarse mesh, and were up to 12% off for five interstitials, and probably about 20% for copper's vacancy, though one doubtful test gave 50%. A hop that seemed to lie well under the highest had only one single point, which can miss its top.", "host": {"name": "RuAl", "structure": "CsCl type", "space_group": "Pm-3m (221)", "r²SCAN lattice constants, Å": [2.983, 2.983, 2.983], "r²SCAN bulk modulus, under a uniform stretch with no relaxation, GPa": 222, "supercell": "108 sites, about 13 Å or more from their images", "formation energy, eV per atom": {"r²SCAN": -0.72, "r²SCAN+rVV10": -0.71, "PBEsol": -0.63, "RPBE": -0.64}, "r²SCAN mean Bader charges, e": {"Ru": -2.05, "Al": 2.05}}, "values": {"migration barrier in all three dimensions, eV": {"static": {"r²SCAN": 1.75, "r²SCAN+rVV10": 1.79, "PBEsol": 1.5, "RPBE": 1.37}, "with zero-point energies": {"r²SCAN": 1.73, "r²SCAN+rVV10": 1.76, "PBEsol": 1.48, "RPBE": 1.35}}, "agreement": "r²SCAN, r²SCAN+rVV10, PBEsol and RPBE put the lowest static barrier from 1.37 to 1.79 eV, a spread of 24% of r²SCAN's value.", "diffusivity": {"log₁₀ D, with D in m²/s": {"100 °C": {"r²SCAN": -29.9, "r²SCAN+rVV10": -30.3, "PBEsol": -26.5, "RPBE": -24.7}, "400 °C": {"r²SCAN": -19.3, "r²SCAN+rVV10": -19.6, "PBEsol": -17.4, "RPBE": -16.5}, "800 °C": {"r²SCAN": -14.4, "r²SCAN+rVV10": -14.6, "PBEsol": -13.3, "RPBE": -12.6}}, "activation energy at 400 °C, eV": {"r²SCAN": 1.75, "r²SCAN+rVV10": 1.78, "PBEsol": 1.5, "RPBE": 1.37}, "log₁₀ D₀ at 400 °C, with D₀ in m²/s": {"r²SCAN": -6.2, "r²SCAN+rVV10": -6.2, "PBEsol": -6.2, "RPBE": -6.2}}, "log₁₀ of the permeability, in atoms m⁻¹ s⁻¹": {"under O₂": {"100 °C": {"r²SCAN": 7.5, "r²SCAN+rVV10": 8.4, "PBEsol": 8.0, "RPBE": 3.0}, "400 °C": {"r²SCAN": 12.2, "r²SCAN+rVV10": 12.7, "PBEsol": 12.5, "RPBE": 9.7}, "800 °C": {"r²SCAN": 14.5, "r²SCAN+rVV10": 14.8, "PBEsol": 14.7, "RPBE": 12.9}}, "under H₂O and H₂": {"100 °C": {"r²SCAN": -20.8, "r²SCAN+rVV10": -19.9, "PBEsol": -22.3, "RPBE": -23.8}, "400 °C": {"r²SCAN": -2.3, "r²SCAN+rVV10": -1.8, "PBEsol": -3.1, "RPBE": -4.0}, "800 °C": {"r²SCAN": 6.4, "r²SCAN+rVV10": 6.7, "PBEsol": 5.9, "RPBE": 5.4}}}}, "the lowest form, in r²SCAN": {"form": "The guest lies 1.49 Å from the nearest site, which is one of Al.", "guest's nearest atoms' distances, Å": {"Al": [1.81, 1.81], "Ru": [2.16, 2.16, 2.16, 2.16]}, "guest's Bader charge, e": -1.42, "guest's Bader volume, Å³": 8.7, "quanta of the guest's vibrations, meV": [50, 50, 77], "relaxation volume, Å³": 7.8, "strain energy of the fixed cell, eV": 0.03, "atoms around the guest (x y z from it, Å)": "Al 0.00 0.00 -1.81; Al 0.00 0.00 1.81; Ru -1.52 -1.52 0.00; Ru 1.52 1.52 0.00; Ru 1.52 -1.52 0.00; Ru -1.52 1.52 0.00; Al -3.00 0.00 1.53; Al 0.00 -3.00 1.53; Al 3.00 0.00 -1.53; Al 0.00 3.00 -1.53; Al 3.00 0.00 1.53; Al 0.00 3.00 1.53; Al -3.00 0.00 -1.53; Al 0.00 -3.00 -1.53"}, "the highest saddle for travel in all three dimensions, in r²SCAN": {"on a hop in which": "the guest moves 2.11 Å", "form": "The guest lies 1.56 Å from the nearest site, which is one of Ru.", "guest's nearest atoms' distances, Å": {"Al": [1.81, 2.12, 2.12], "Ru": [2.02, 2.02]}, "guest's Bader charge, e": -1.49, "guest's Bader volume, Å³": 9.6, "quanta of the guest's vibrations across the path, meV": [60, 74], "relaxation volume, Å³": 11.7, "strain energy of the fixed cell, eV": 0.07, "atoms around the guest (x y z from it, Å)": "Al 1.28 0.00 1.28; Ru -0.39 -1.94 -0.39; Ru -0.39 1.94 -0.39; Al -1.77 0.00 1.17; Al 1.17 0.00 -1.77; Al -1.87 0.00 -1.87; Ru -0.32 1.53 2.66; Ru -0.32 -1.53 2.66; Ru 2.66 1.53 -0.32; Ru 2.66 -1.53 -0.32"}, "path": {"about": "These hops can be repeated without end, with any steps between forms that differ by under 0.35 Å, which are taken to have no barrier and aren't listed. Energies here are r²SCAN's with the quicker settings, which can be 0.1 eV or more off, over form A, which is the lowest. A form with no energy wasn't fully relaxed in DFT, and its shape may be a learned potential's.", "forms": {"A": {"energy, eV": 0.0, "form": "The guest lies 1.49 Å from the nearest site, which is one of Al.", "guest's nearest atoms' distances, Å": {"Al": [1.81, 1.81], "Ru": [2.16, 2.16, 2.16, 2.16]}}}, "hops": [{"from": "A", "to": "A", "in which": "the guest moves 2.11 Å", "top, eV": 1.71}]}, "run_times": ["a perfect crystal, relaxed in r²SCAN in VASP, 4 runs (1 to 2 atoms): 42 to 171 s each on 32 vCPUs (AMD EPYC, Intel Xeon).", "a perfect crystal, relaxed in PBEsol in VASP, 3 runs (1 to 2 atoms): 27 to 61 s each on 32 vCPUs (AMD EPYC).", "a perfect crystal, relaxed in RPBE in VASP, 3 runs (1 to 2 atoms): 25 to 104 s each on 32 vCPUs (AMD EPYC).", "a perfect crystal, relaxed in r²SCAN+rVV10 in VASP, 3 runs (1 to 2 atoms): 52 to 169 s each on 32 vCPUs (AMD EPYC, Intel Xeon).", "a reference gas, relaxed in r²SCAN in VASP, with its vibrations, 3 runs (2 to 3 atoms): 197 to 478 s each on 16 vCPUs (AMD EPYC).", "a reference gas, relaxed in PBEsol in VASP, with its vibrations, 3 runs (2 to 3 atoms): 195 to 297 s each on 16 vCPUs (AMD EPYC, Intel Xeon).", "a reference gas, relaxed in RPBE in VASP, with its vibrations, 3 runs (2 to 3 atoms): 90 to 297 s each on 16 vCPUs (AMD EPYC, Intel Xeon).", "a reference gas, relaxed in r²SCAN+rVV10 in VASP, with its vibrations, 3 runs (2 to 3 atoms): 550 to 1,077 s each on 16 vCPUs (AMD EPYC).", "single points in r²SCAN and r²SCAN+rVV10 in VASP, with Bader charges by critic2, and r²SCAN's levels on the fine mesh, 3 runs (108 to 109 atoms): 2,232 to 4,589 s each on 32 vCPUs (AMD EPYC, Intel Xeon).", "a PBEsol single point in VASP, on the coarse mesh, 3 runs (108 to 109 atoms): 600 to 1,219 s each on 16 vCPUs (AMD EPYC, Intel Xeon).", "a RPBE single point in VASP, on the coarse mesh, 3 runs (108 to 109 atoms): 953 to 1,099 s each on 16 vCPUs (AMD EPYC).", "a search for forms and paths with the learned potential PET-MAD-S 1.6, which only proposes structures (109 atoms): 570 s on 8 vCPUs (AMD EPYC).", "a search for forms and paths with the learned potential PET-OMat-S 1.0, which only proposes structures (109 atoms): 317 s on 8 vCPUs (AMD EPYC).", "the choice of the next runs, with any further paths from the learned potential PET-MAD-S 1.6, 3 runs: 2 to 3 s each on 4 vCPUs (AMD EPYC).", "a r²SCAN single point in VASP, to screen a proposed structure, 3 runs (109 atoms): 631 to 1,579 s each on 16 vCPUs (AMD EPYC).", "a r²SCAN relaxation in VASP, with the guest's force constants (109 atoms): 1,509 s on 32 vCPUs (AMD EPYC).", "a r²SCAN search for a saddle in VASP, with the guest's force constants and a descent to its ends (109 atoms): 3,955 s on 32 vCPUs (AMD EPYC).", "PBEsol single points in VASP, with and without spin, 2 runs (109 atoms): 1,149 to 1,429 s each on 16 vCPUs (AMD EPYC, Intel Xeon)."]}